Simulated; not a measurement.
{"film": "amorphous Ga–Zn oxide (Ga:Zn = 2:1)", "defect": "two H in an oxygen vacancy", "series": "Pairs of H in oxygen vacancies in amorphous Ga–Zn oxide (Ga:Zn = 2:1), from site to site", "method": "Plane-wave PAW DFT in our DFT code, at the one k-point (¼, ¼, ¼) and at the film's own fixed lattice. r²SCAN found the structures, with the middle of a smooth cutoff at 330 eV in the searches and then at 540 eV. HSE06, DD-PBE0 and HISS are single points at those structures, at 510 eV. DD-PBE0 has 1/ε∞ = 0.313 of exact exchange, by the film's calculated ε∞, and HISS is a double range-separated hybrid. An even number of electrons was relaxed without spin, and then tested for a lower magnetic state in r²SCAN, but in the hybrids only at saddles with a narrow gap. \"HSE06, relaxed\" is no single point, but has each structure converged again in HSE06. At each charge DFT relaxed starting structures about the site, and for a full shell that stayed there a learned potential proposed more. The lowest form at the site was taken, which needn't be the lowest in the cell. Where hops were searched, it then settled, step by step, into any lower minimum that it reaches with its electrons kept, either over less than 0.2 eV or, if that minimum is no hop away, by a way no higher than its lowest hop. Values are for the settled form unless they say otherwise. At charge 0 only forms with both H on metals were searched, and others may lie lower. At +2, which was searched less widely, the pair is H₂, or one H on metal with a hydroxyl near it. A formation energy has the Fermi level at the conduction edge, counts O from ½O₂ and H from ½H₂ at rest, and has Kumagai and Oba's correction for a charge's images. A level (q/q′) is the Fermi level at which those charges tie. Levels are counted from the same method's conduction edge in the perfect cell, with its atoms at rest, so a negative one is in the gap and a positive one in the band. That edge is at Γ, from a 2×2×2 mesh. Electrons that spread over more than a quarter of the atoms are the band's, and give no value. Atoms' shares and charges, lengths and harmonic wavenumbers are r²SCAN's. A free energy adds the ideal gas and three modes for each atom that comes or goes, and no other change in the film's vibrations or edges. To see whether the glass itself had relaxed, each full shell's form was undone, with any missing O put back in the best of up to 25 holes. A form one hop away wasn't, and may include such a gain. It's the end of one of the lowest few hops, and others may end lower. In, Ga and Zn count as bonded to O within 2.65, 2.35 and 2.5 Å, and to H within 2.45, 2.2 and 2.25. A bond to O is broken or made if it passes that by 0.15 Å on both sides. Coordinates are in Å from the O, the vacant site, the H or the middle of two H.", "film's_making": "The film is modelled by 8 cubic, periodic and stoichiometric cells of 168 atoms, with no surface and no hydrogen of their own. A learned potential cooled each from a melt, at 10 K/ps from 1,900 to 700 K, at no pressure. r²SCAN relaxed the cells to zero pressure, though a cube keeps a shear stress of about 1 GPa, and aged them: it put a vacancy (neutral, and +2) or a proton at each O, or a hydride beside each metal atom, relaxed, undid that and relaxed again, and kept any form that was over 0.04 eV lower with no O–O or metal–metal bond. A wider search can still find lower ones. A sputtered or ALD film isn't made so, and its structure may differ.", "known_errors": "At 34 sites r²SCAN's search was repeated with twice the effort and another seed. Of their 60 forms, 49 kept their energy within 0.05 eV. Seven came out lower, by up to 0.4 eV (about 30% of r²SCAN's gap), and four higher, by up to 0.75. Forms in five compositions were relaxed again in cells eight times as large, in r²SCAN at the lower cutoff and with no new search. Some bare vacancies then gave their electrons to the band, and fell by 0.4 to 1.5 eV (30% of r²SCAN's gap or more), so the small cell can hold forms that a film wouldn't. They were all three neutral ones whose filled level lay within 0.3 eV of the conduction edge, three of 13 from there to 0.7, and seven of nine at +1 within 0.6, but none of 13 deeper forms. With electrons kept at the defect, 39 levels moved by 0.05 eV (root mean square; 4% of that gap), and 81 formation energies by 0.06, but 20 others, in which more than five atoms move over 0.5 Å, by 0.18 (15%). At the same structures, 16 r²SCAN levels differed in VASP by 0.04 eV, and 40 formation energies by 0.07 (root mean squares; 3 and 5% of the gap). From each method's conduction edge, 29 levels lay on average 0.57 eV higher in r²SCAN than in the RPA with G₀W₀'s edge, and 0.40 higher in HSE06 (19 and 14% of G₀W₀'s gap). DD-PBE0's and HISS's differed from the RPA's by 2 and 5% of it (root mean squares), though their gaps are 17% wider.", "lab_check": "We found no measured thermodynamic level or formation energy of this defect in an amorphous film, so those and their trends with composition are unchecked. HSE06's gap of amorphous InGaZnO₄ is 21% under measured ones, and DD-PBE0's and HISS's are 8 to 9% over.", "cell": {"atoms": "Ga48 Zn24 O96", "side_Å": 12.69, "film's_density_g/cm³": 5.08}, "site": "cell 3, site 93 (Ga2Zn2), an O that was chosen at random, apart from its cell's others", "that_O_in_the_perfect_film": {"its_metals_(and_how_many_O_each_has)": "Ga at 1.85 Å (4 O), Ga at 2.03 Å (5 O), Zn at 2.12 Å (5 O), Zn at 2.15 Å (5 O)", "Bader_charge_e": -1.31, "electron's_potential_energy_over_the_mean_at_O_eV": 0.14, "atoms_within_3.5_Å_xyz": "O 0.00 0.00 0.00; Ga -1.14 1.44 -0.13; Ga 0.38 -1.34 -1.48; Zn -0.50 -1.41 1.51; Zn 1.72 1.27 0.27; O -0.36 -2.57 -0.26; O 0.10 2.78 0.13; O 2.09 0.17 1.90; O 0.16 -0.08 -2.91; O 2.25 -1.62 -1.34; O -2.17 1.45 -1.63; O -2.61 1.31 1.17; O -2.96 -1.37 -0.08; O 2.71 1.20 -1.44; O -0.93 -0.33 3.18; O 1.09 -2.68 1.96"}, "cell's_gap_eV": {"r²SCAN": 1.63, "HSE06": 2.83, "DD-PBE0": 4.18, "HISS": 3.8, "HSE06, relaxed": 2.89}, "calculated_static_permittivity_in_the_correction": 10.4, "charges": [{"charge": "+2", "starting_structures": "31, of which 2 went to another place or bonding", "hydrogen_is": "one H on metal and a hydroxyl", "hydrogen": [{"nearest_O_Å": 2.382, "its_metals": "Ga at 1.58 Å (3 O), Zn at 1.78 Å (4 O)", "other_H_Å": 3.225, "Bader_charge_e": -0.43}, {"nearest_O_Å": 1.005, "next_O_Å": 1.6, "between_those_O_Å": 2.59, "nearest_O's_metals": "Ga at 1.86 Å (3 O), Zn at 2.05 Å (4 O)", "other_H_Å": 3.225, "Bader_charge_e": 0.63}], "from_the_chosen_site_Å": 1.24, "film's_change": {"furthest_move": "Zn by 0.76 Å", "move_over_0.5_Å": "1 Zn and 1 O", "bonds_broken": "1 Ga–O and 2 Zn–O"}, "H's_wavenumbers_cm⁻¹": [2928, 1936, 1280, 972, 826, 660], "formation_energy_eV": {"r²SCAN": 3.15, "HSE06": 3.46, "DD-PBE0": 4.58, "HISS": 4.33, "HSE06, relaxed": 3.5}, "of_which_the_images'_correction_in_r²SCAN_eV": 0.5, "to_add_for_a_free_energy_eV": {"for its O, against 0.2 bar of O₂": {"100 °C": -0.39}, "for its H, against 0.05 bar of H₂": {"100 °C": 0.77}, "note": "Those two gases can't be in equilibrium together. In H₂, water sets a far lower potential for O, which wasn't calculated."}}, {"charge": "+1", "starting_structures": "2, of which 1 gave electrons to the conduction band", "hydrogen_is": "two H on metals", "hydrogen": [{"nearest_O_Å": 2.681, "its_metals": "Ga at 1.60 Å (3 O), Zn at 1.92 Å (3 O)", "other_H_Å": 3.257, "Bader_charge_e": -0.44}, {"nearest_O_Å": 2.095, "its_metals": "Zn at 1.77 Å (4 O), Ga at 1.95 Å (4 O)", "other_H_Å": 3.257, "Bader_charge_e": -0.16}], "from_the_chosen_site_Å": 1.01, "film's_change": {"furthest_move": "Ga by 1.25 Å", "move_over_0.5_Å": "1 Ga and 1 O", "bonds_broken": "1 Ga–O and 2 Zn–O", "bonds_made": "1 Ga–O"}, "formation_energy_eV": {"r²SCAN": 5.48, "HSE06": 5.91, "DD-PBE0": 6.58, "HISS": 6.69, "HSE06, relaxed": 5.86}, "of_which_the_images'_correction_in_r²SCAN_eV": 0.13}, {"charge": "0", "starting_structures": "39", "hydrogen_is": "two H on metals", "hydrogen": [{"nearest_O_Å": 2.73, "its_metals": "Ga at 1.60 Å (3 O), Zn at 1.93 Å (3 O)", "other_H_Å": 2.953, "Bader_charge_e": -0.44}, {"nearest_O_Å": 2.43, "its_metals": "Ga at 1.62 Å (4 O), Zn at 1.93 Å (4 O)", "other_H_Å": 2.953, "Bader_charge_e": -0.46}], "from_the_chosen_site_Å": 1.03, "film's_change": {"furthest_move": "Ga by 1.28 Å", "move_over_0.5_Å": "1 Ga and 1 O", "bonds_broken": "1 Ga–O and 1 Zn–O", "bonds_made": "1 Ga–O"}, "atoms_within_3.5_Å_xyz": "H 0.90 0.96 0.68; H -0.90 -0.96 -0.68; Ga 0.63 -1.48 -0.76; Ga 0.06 2.13 -0.02; O -1.48 1.52 -0.78; O 0.78 -0.08 -2.23; Ga -0.93 0.58 -2.31; O 0.24 -2.41 0.90; O 2.57 -1.54 -0.55; Zn 0.01 -1.61 2.72; O -2.69 -1.57 0.94; Zn -2.73 -1.48 -0.98; Zn 2.70 1.32 1.27; O 0.95 2.82 -1.60; O -2.27 1.19 2.30; Zn 2.20 1.32 -2.32", "H's_wavenumbers_cm⁻¹": [1737, 1705, 1036, 843, 664, 617], "formation_energy_eV": {"r²SCAN": 4.03, "HSE06": 3.96, "DD-PBE0": 4.01, "HISS": 4.25, "HSE06, relaxed": 3.96}, "to_add_for_a_free_energy_eV": {"for its O, against 0.2 bar of O₂": {"100 °C": -0.39}, "for its H, against 0.05 bar of H₂": {"100 °C": 0.64}, "note": "Those two gases can't be in equilibrium together. In H₂, water sets a far lower potential for O, which wasn't calculated."}}], "level_(+2/0)_from_the_conduction_edge_eV": {"r²SCAN": 0.44, "HSE06": 0.25, "DD-PBE0": -0.28, "HISS": -0.04, "HSE06, relaxed": 0.23}, "stable_charge_at_the_conduction_edge,_before_any_hop": {"r²SCAN": "+2", "HSE06": "+2", "DD-PBE0": "0", "HISS": "0", "HSE06, relaxed": "+2"}, "those_methods_agree_on_it": false, "formation_energy_of_this_site's_vacancy_with_no_H,_before_any_settling_elsewhere,_by_charge_eV": {"+2": {"r²SCAN": 4.1, "HSE06": 4.4, "DD-PBE0": 5.57, "HISS": 5.43, "HSE06, relaxed": 4.44}, "0": {"r²SCAN": 3.89, "HSE06": 3.71, "DD-PBE0": 3.84, "HISS": 4.12, "HSE06, relaxed": 3.71}}, "energy_of_filling_it_from_H₂,_for_each_H,_with_electrons_at_the_conduction_edge_eV": {"from charge 0 to 0": {"r²SCAN": 0.07, "HSE06": 0.13, "DD-PBE0": 0.09, "HISS": 0.06, "HSE06, relaxed": 0.13}, "from charge +2 to 0": {"r²SCAN": -0.03, "HSE06": -0.22, "DD-PBE0": -0.78, "HISS": -0.59, "HSE06, relaxed": -0.24}}, "note_on_the_runs": "A run of rough relaxations has up to four, with the time of all and the steps of the longest.", "run_times": ["rough r²SCAN relaxations of a search, in our DFT code, 24 runs (168 to 169 atoms): 66 to 1,477 s each on 4 vCPUs (AMD EPYC, Intel Xeon).", "relaxations with a learned potential, and not DFT, 2 runs (169 atoms): 6 to 7 s each on one shared H100.", "r²SCAN relaxation and single point, in our DFT code, 5 runs (168 to 169 atoms): 200 to 594 s each on 8 vCPUs (AMD EPYC, Intel Xeon).", "single points in HSE06, DD-PBE0, HISS, with the search for lower states, in our DFT code, 4 runs (168 to 169 atoms): 37 to 95 s each on one H100.", "HSE06 relaxation and single point, in our DFT code, 4 runs (168 to 169 atoms): 20 to 49 s each on one H100.", "r²SCAN force constants by finite differences, in our DFT code, 3 runs (168 to 169 atoms): 182 to 1,839 s each on 8 vCPUs (AMD EPYC, Intel Xeon).", "the molecule O₂ in each method, in our DFT code (2 atoms): 43 s on one H200.", "the molecule H₂ in each method, in our DFT code (2 atoms): 56 s on one H200.", "single points in r²SCAN, HSE06, DD-PBE0, HISS, with the search for lower states, in our DFT code (168 atoms): 125 s on one H100.", "single points in HSE06, with the search for lower states, in our DFT code (168 atoms): 35 s on one H100."]}